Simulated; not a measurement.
{"step": "SiH3CH3* → CH3* + SiH3*", "covered_by": "Br*, 10 in the cell, or 7.4 a nm²", "face": "Mo₃Si(110)", "about": "Part of a network of reactions for the thermal atomic layer deposition of Mo3Si on itself. The slab was cut from the crystal at rev-vdW-DF2's lattice (a = 4.891 Å), and is 6.7 Å thick, with its lowest 44% of atoms held and Si outermost. In rev-vdW-DF2 it had the lowest surface energy of 15 endings of 5 low-index faces that aren't polar, each in its smallest cell, at chemical potentials midway between those of the film's equilibria with its two neighbouring solids. In rev-vdW-DF2's tests of this slab with Cl, CO and an adatom, a finer k-mesh than the energies' moved an energy of adsorption by up to 0.008 eV (0.5%), a wider cell (where the site was the same) by 0.005 eV (0.3%), and more held layers by 0.05 eV (3.1%), where the percentages are of those energies' mean size.", "method": "Plane-wave PAW DFT in our DFT code. rev-vdW-DF2 made the structures and vibrations, from starts that learned potentials proposed, and r²SCAN+rVV10, optB88-vdW and RPBE are single points on those structures. optB88-vdW is close kin to rev-vdW-DF2, so their agreement shows little. RPBE has no dispersion, so it binds large fragments too weakly, to the slab and to each other. A star marks what is adsorbed. Energies are electronic, with no zero-point energy unless they say so. PET-MAD ran with D3 dispersion. The slab is Mo48Si24, with its lowest 32 atoms held, in a cell of 1.35 nm² by 25 Å, with a dipole correction. Its k-mesh is 2×2 shifted for structures and 3×3 shifted for energies, which are extrapolated from a Gaussian smearing of 0.2 eV. Each energy had a search for lower electronic states. rev-vdW-DF2's also tested for a magnet, and the other methods have spin only where it found one. In a bond or a structure the slab's atoms are marked (s) and the layer's (l), and z is from the slab's highest atom under the layer alone. Atoms count as bonded within 1.22 times the sum of their covalent radii plus 0.1 Å, and hollows of different stacking aren't told apart. Wavenumbers are with the slab held still, so by the reduced mass the stretch of a bond to one of its atoms is too low, by up to about half where that atom is much the lighter. The layer is held still too, so the stretch of a heavy atom's bond to one of its light atoms can be several times too low. The layer's copies are spectators, and whatever the equation names is added to them. Every structure has that same count, which stay whole on the slab but are arranged anew, and its energy is taken against the layer alone, as its own search arranged it, which needn't be the lowest way. What is added can squeeze the spectators into the rest of a small cell, which can cost more than on a wide face at this coverage. Only a metal atom that is added, bare or in a complex, may bond to spectators, and not if one of its ligands is their like. Any other bond to one counts as another species, and so as another step. Whether such a layer would form, or last at a process's temperature, isn't tested here. Each reactant and product is at its lowest found, in a cell of its own with the whole layer. But SiH3CH3* was sought by landing the free molecule, so a lower form may lie behind a barrier. A path may pass through such a form, and the values still count from the given one.", "the_layer_alone_in_rev-vdW-DF2": {"copies_by_their_bonds": {"Br to 1 Mo and 1 Si": 6, "Br to 1 Mo": 2, "Br to 1 Si": 2}}, "search": "The learned potential PET-MAD began 18 scans and 40 guesses with the bonds half made, tried tops in 112 further arrangements of the spectators, and refined the lowest. DFT tried 2 of its lowest paths, and a lower one may exist. Moves between sites, of the spectators too, are taken to be faster than the step.", "known_errors": ["Against 15 barriers of small molecules on Ru, Rh, Ir and NiAl, derived from measurements (three are those of functionals that match molecular beams, one of them RPBE), the mean absolute error was 0.41 eV (46% of the mean size) in rev-vdW-DF2, 0.50 (55%) in r²SCAN+rVV10, 0.35 (39%) in optB88-vdW and 0.16 (18%) in RPBE. On average rev-vdW-DF2 put the 7 from the gas 0.56 eV (77%) too low, the 5 splittings on the surface 0.29 eV (31%) too low and the 3 recombinations 0.28 eV (22%) too high. In rev-vdW-DF2, 29 differences between them of over 0.2 eV (0.87 on average) were 58% off, and 86% had the right sign. So rev-vdW-DF2 missed our pass mark (0.2 eV and 25%, with differences under 50% off and 85% right in sign). RPBE met it. Trends between faces are barely tested. No measured case had a halogen, a precursor or a large ligand, or was on Mo or a silicide.", "That check is of clean faces. Among spectators only two values were checked, water's binding among O on Ru and CO's barrier to burning among O on Rh (with 0.44 of a layer, against the measured 0.5), and the mean absolute error was 0.18 eV (20% of the mean size) in rev-vdW-DF2, 0.33 (37%) in r²SCAN+rVV10, 0.18 (21%) in optB88-vdW and 0.27 (30%) in RPBE. These are too few for a pass.", "A lower arrangement may exist. A fragment that is no step's reactant has seldom had such a start.", "Of 161 random states and tops on covered faces, a search twice as long from another seed found one lower by over 0.1 eV for 29 (18%), by 1.12 eV at most, and only a higher one for 25. It found one for 1 of the 2 that had none.", "In 14 random cases with no spin in the narrower cells, VASP's r²SCAN+rVV10 gave the saddles' heights over their two ends within 0.008 eV of this program's on average (1.0% of their mean size), and 0.04 eV at worst."], "outcome": "The top is a saddle that was converged on DFT's forces, with a negative curvature along its mode. DFT relaxations from its two sides gave the structures before and after it. Those could stop at 0.05 eV/Å, so either may be a shelf and no true minimum.", "top_above_the_reactants_eV": {"covered": {"rev-vdW-DF2": 1.26, "r²SCAN+rVV10": 1.26, "optB88-vdW": 1.56, "RPBE": 2.33, "range": "1.07 eV, 67% of their mean size (0.30 eV without RPBE)"}, "clean": {"rev-vdW-DF2": 0.89, "r²SCAN+rVV10": 0.88, "optB88-vdW": 0.96, "RPBE": 0.99}}, "top_above_the_free_molecule_eV": {"covered": {"rev-vdW-DF2": 1.03, "r²SCAN+rVV10": 1.02, "optB88-vdW": 1.24, "RPBE": 2.45, "range": "1.43 eV, 100% of their mean size (0.22 eV without RPBE)", "signs": "agree"}, "clean": {"rev-vdW-DF2": -0.54, "r²SCAN+rVV10": -0.66, "optB88-vdW": -0.34, "RPBE": 0.24}}, "top_above_the_products_eV": {"covered": {"rev-vdW-DF2": 0.09, "r²SCAN+rVV10": 0.11, "optB88-vdW": 0.19, "RPBE": -0.08, "range": "0.27 eV, 230% of their mean size (0.10 eV without RPBE)"}, "clean": {"rev-vdW-DF2": 0.71, "r²SCAN+rVV10": 0.72, "optB88-vdW": 0.74, "RPBE": 0.76}}, "reaction_energy_eV": {"covered": {"rev-vdW-DF2": 1.17, "r²SCAN+rVV10": 1.16, "optB88-vdW": 1.37, "RPBE": 2.41, "range": "1.25 eV, 82% of their mean size (0.21 eV without RPBE)", "signs": "agree"}, "clean": {"rev-vdW-DF2": 0.18, "r²SCAN+rVV10": 0.16, "optB88-vdW": 0.22, "RPBE": 0.23}}, "rise_of_the_top_from_the_clean_face_eV": {"rev-vdW-DF2": 1.57, "r²SCAN+rVV10": 1.68, "optB88-vdW": 1.58, "RPBE": 2.21, "range": "0.64 eV, 36% of their mean size (0.11 eV without RPBE)", "signs": "agree"}, "entrance": {"about": "A rough estimate of what it costs to get through the layer. PET-MAD pressed the molecule through the layer onto the slab and lifted it off in several ways, and DFT relaxed only the highest point of the lowest one or two, with the height of its centre held and springs that keep its bonds from stretching far, which can raise it. A point whose layer then moved by over 0.8 Å is passed over, so the easiest way in may be lower. It lay 2.5 Å from the slab. That is no saddle, it includes any rearranging of the layer, and the factor has no entropy.", "above_the_free_molecule_eV": {"rev-vdW-DF2": 0.75, "r²SCAN+rVV10": 0.74, "optB88-vdW": 0.69, "RPBE": 1.62, "range": "0.93 eV, 98% of their mean size (0.06 eV without RPBE)", "signs": "agree"}, "°C": [200, 300, 400], "log10_Boltzmann_factor": {"rev-vdW-DF2": [-8.0, -6.6, -5.6], "r²SCAN+rVV10": [-7.9, -6.5, -5.6], "optB88-vdW": [-7.4, -6.1, -5.2], "RPBE": [-17.3, -14.3, -12.2], "range": [9.9, 8.2, 7.0], "range_without_RPBE": [0.6, 0.5, 0.4]}}, "rates": {"about": "By transition-state theory, at kT/h over the highest in free energy of the top and the two sides, with no tunnelling, diffusion or count of equivalent paths. Where two fragments meet, a constant is per site, and is to be multiplied by both coverages. The adsorbate's atoms vibrate harmonically on a rigid slab, with imaginary modes and those under 50 cm⁻¹ raised to that, which understates the entropy of what is loosely bound. They leave out the layer's own vibrations and the entropy of its arrangements.", "°C": [200, 300, 400], "forward": {"rev-vdW-DF2_zero_point_change_to_the_top_eV": -0.03, "rev-vdW-DF2_prefactor_over_the_top_at_300_°C_per_s": "4.4e+09", "log10_rate_constant_per_s": {"rev-vdW-DF2": [-3.4, -1.2, 0.4], "r²SCAN+rVV10": [-3.4, -1.2, 0.4], "optB88-vdW": [-6.6, -3.8, -1.9], "RPBE": [-16.1, -11.6, -8.4], "range": [12.7, 10.4, 8.8], "range_without_RPBE": [3.2, 2.6, 2.3]}}, "backward": {"rev-vdW-DF2_zero_point_change_to_the_top_eV": -0.07, "rev-vdW-DF2_prefactor_over_the_top_at_300_°C_per_s": "5.5e+12", "log10_rate_constant_per_s": {"rev-vdW-DF2": [12.5, 12.6, 12.6], "r²SCAN+rVV10": [12.3, 12.4, 12.5], "optB88-vdW": [11.4, 11.6, 11.8], "RPBE": [13.0, 13.1, 13.1], "range": [1.6, 1.5, 1.3], "range_without_RPBE": [1.1, 1.0, 0.8]}}, "from_the_gas": {"about": "Of an ideal gas that is trapped at every collision, and then either leaves or takes this step, on 15 sites a nm². It assumes a free way to where the path begins, which may be a ready hole in the layer, so the real chance may be orders of magnitude lower, as by the entrance's factor.", "collisions_per_site_and_s_at_10_Pa": [12000.0, 11000.0, 10000.0], "log10_chance_per_collision_if_the_way_in_is_free": {"rev-vdW-DF2": [-16.1, -14.1, -12.7], "r²SCAN+rVV10": [-16.0, -14.0, -12.6], "optB88-vdW": [-18.4, -16.0, -14.3], "RPBE": [-32.5, -27.5, -24.0], "range": [16.5, 13.5, 11.4], "range_without_RPBE": [2.4, 2.0, 1.7]}}}, "in_rev-vdW-DF2": {"apart": {"SiH3CH3*": "it lies clear of the slab", "CH3*": "C to 1 Si", "SiH3*": "Si to 1 Mo and 1 Si; H to 1 Mo"}, "along_the_path": {"before": {"eV_against_the_top_on_the_structures_mesh": -0.48, "parting_C1–Si5_Å": 1.89, "bonded": "Si to 2 Mo and 1 Si; H to 1 Mo (×2)"}, "top": {"eV_against_the_top_on_the_structures_mesh": 0.0, "parting_C1–Si5_Å": 2.26, "bonded": "C to 1 Si; Si to 2 Mo and 2 Si; H to 1 Mo (×2)"}, "after": {"eV_against_the_top_on_the_structures_mesh": -0.11, "parting_C1–Si5_Å": 2.84, "bonded": "C to 1 Si; Si to 2 Mo and 2 Si; H to 1 Mo (×2)"}}, "at_the_top": {"bonds_to_the_slab_Å": {"C1–Si(s)": [2.05], "Si5–Si(s)": [2.45, 2.76], "Si5–Mo(s)": [2.45, 2.58], "H6–Mo(s)": [1.81], "H7–Mo(s)": [1.78]}, "own_bonds_Å": {"C1–H2": 1.1, "C1–H3": 1.1, "C1–H4": 1.11, "C1–Si5": 2.26, "Si5–H6": 1.65, "Si5–H7": 1.79, "Si5–H8": 1.48}, "bader_charge_e": -0.48, "bader_charges_e": {"C1": -0.82, "H2": 0.07, "H3": 0.06, "H4": 0.12, "Si5": 1.6, "H6": -0.53, "H7": -0.38, "H8": -0.59}, "work_function_eV": {"the_layer_alone": 5.41, "with_it": 5.28}, "wavenumbers_cm-1": "146i 187 194 208 261 343 401 505 606 620 645 742 756 830 1207 1340 1349 1355 1584 1657 2201 2845 2949 3028", "to_the_nearest_spectators_Å": ["H6–Br(l) 2.49", "H4–Br(l) 2.76", "H7–Br(l) 2.87"], "structure_Å": "C1 0.00 0.00 1.91; H2 0.10 -0.73 2.73; H3 -0.65 0.85 2.18; H4 1.03 0.41 1.83; Si5 -1.82 -1.15 1.25; H6 -2.62 0.27 0.98; H7 -1.18 -2.82 1.09; H8 -2.25 -1.27 2.67; Si(s) 0.11 -0.45 -0.09; Mo(s) -1.56 -2.68 -0.64; Mo(s) -2.37 0.30 -0.81; Si(s) -4.01 -1.97 -0.23; Br(l) -3.38 2.28 2.23; Br(l) 3.76 0.19 2.16; Br(l) -0.28 -5.31 2.19"}}, "notes": ["SiH3CH3* is bound differently on the clean face (Si to 2 Mo and 2 Si; H to 1 Mo (×2)), so the two faces' values are of unlike states.", "Where a top lies below the reactants or the products, the barrier is only the rise to the higher of those.", "In RPBE the reactant lies above the free molecule at this structure, so barriers and rates from that state mean little there."], "doubts": ["Some of these results are doubtful; see the notes after them."], "notes_on_the_results": {"doubts": ["In rev-vdW-DF2 1 of 5 starts of SiH3* didn't stay as they were. The lowest of those bonded to a spectator, or changed or pushed off one, 0.59 eV below the given state, which may be short-lived."]}, "run_times": ["a search for a fragment's layers with the learned potential PET-MAD (92 atoms): 2,892 s on 16 vCPUs (AMD EPYC).", "anneals by molecular dynamics, and relaxations with a learned potential, and not DFT (82 atoms): 86 s on one shared H100.", "relaxations with a learned potential, and not DFT (82 atoms): 2 s on one shared H100.", "rev-vdW-DF2 relaxation of a slab in our DFT code, 5 runs (82 atoms): 75 to 162 s each on 16 vCPUs (AMD EPYC).", "rev-vdW-DF2 single point on a slab in our DFT code, with a search for lower electronic states, 4 runs (82 to 90 atoms): 21 to 367 s each on 16 vCPUs (AMD EPYC).", "a search for a fragment's poses with the learned potential PET-MAD (80 atoms): 609 s on 16 vCPUs (AMD EPYC).", "a search for a step's saddles with the learned potential PET-MAD, 2 runs (80 to 90 atoms): 945 to 2,553 s each on 16 vCPUs (AMD EPYC).", "a search for a fragment's poses among spectators with the learned potential PET-MAD (90 atoms): 699 s on 16 vCPUs (AMD EPYC).", "rev-vdW-DF2 search for a saddle and its ends in our DFT code, with the learned potential PET-MAD choosing the steps (90 atoms): 1,071 s on 16 vCPUs (Intel Xeon).", "r²SCAN+rVV10 single point on a slab in our DFT code, with a search for lower electronic states, 2 runs (82 to 90 atoms): 125 to 293 s each on 16 vCPUs (AMD EPYC, Intel Xeon).", "optB88-vdW single point on a slab in our DFT code, with a search for lower electronic states, 2 runs (82 to 90 atoms): 44 to 59 s each on 16 vCPUs (AMD EPYC).", "RPBE single point on a slab in our DFT code, with a search for lower electronic states, 2 runs (82 to 90 atoms): 86 to 139 s each on 16 vCPUs (Intel Xeon).", "rev-vdW-DF2 force constants of an adsorbate by finite differences in our DFT code, 2 runs (90 atoms): 340 to 850 s each on 16 vCPUs (AMD EPYC, Intel Xeon)."]}